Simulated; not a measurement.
{"formula": "SrAuIn", "space_group": "P-6m2", "property": "electric field gradients and quadrupole couplings", "method": {"name": "r²SCAN", "program": "dft", "known_error": "These runs use's own PAW data, which differ from the ground state's."}, "notes": ["The gradients are for atoms at rest. Vzz is the tensor's principal value of largest size. A coupling is the size of eQVzz/h, for the isotope's tabulated quadrupole moment Q (Stone, IAEA, INDC(NDS)-0833, 2021).", "Spin–orbit coupling is left out, which can move the gradients at and beside Au and In. In our tests it moved some heavy elements' by next to nothing, and Bi's in Bi₂Se₃ by over half."], "caution": "Some of these results are doubtful; see the notes after them.", "values": {"sites": {"Sr": {"Vzz_1e21_V_per_m2": -1.54, "asymmetry": 0.0, "isotope": "87Sr", "quadrupole_coupling_size_MHz": 11.4, "highest_NQR_line_MHz": 1.89}, "Au": {"Vzz_1e21_V_per_m2": 36.2, "asymmetry": 0.0, "Vzz_axis": "along c", "isotope": "197Au", "quadrupole_coupling_size_MHz": 479, "highest_NQR_line_MHz": 240}, "In": {"Vzz_1e21_V_per_m2": 16.7, "asymmetry": 0.0, "isotope": "115In", "quadrupole_coupling_size_MHz": 311, "highest_NQR_line_MHz": 51.9}}}, "structure": {"cell": {"a": 4.831, "c": 4.105}, "sites": [["Sr", "1a", 0, 0, 0], ["Au", "1d", "1/3", "2/3", 0.5], ["In", "1f", "2/3", "1/3", 0.5]], "relaxed_in": "r²SCAN", "starting_structure": "a calculated one from the Alexandria database"}, "ground_state": {"method": "r²SCAN", "program": "dft", "energy_above_hull_meV_per_atom": 34, "magnetic_order": "none"}, "notes_on_the_results": {"notes": ["By Löwdin's projections in the DFT code, Au's d orbitals hold 9.67 electrons, and dxy + dx²−y² − (dxz + dyz)/2 − dz² is −0.07, with z along the axis of Vzz. These counts move charge from anions to cations, so they compare only between sites with like neighbours, and to about 0.03 electron. A positive imbalance makes Vzz more positive, but uneven p orbitals, which aren't counted, often outweigh it.", "The gradient at Au is less sure than the known error says. Those of linear gold(I) were 11 to 38% too small, and those of square-planar gold(III) up to 1.9 mm/s off, most of all where the measured one is near zero.", "At Sr and In, a coarser mesh of k-points may change the gradient by up to a quarter, or by 0.04 × 10²¹ V/m² where it is small.", "The remaining notes are on the crystal's structure and ground state.", "The crystal lies 34 meV per atom above another structure of this formula, one from the Materials Project in space group Pnma."]}, "run_times": {"this_property": ["r²SCAN single point with electric field gradients (3 atoms, 14,283 k-points): 3.5 min on 4 vCPUs (Intel Xeon).", "r²SCAN single point with electric field gradients on a coarser k-mesh as a check (3 atoms, 5,780 k-points): 20 s on 4 vCPUs (Intel Xeon).", "r²SCAN single point (3 atoms, 3,136 k-points): 12 s on 4 vCPUs (AMD EPYC).", "Together these used 16 vCPU-minutes."]}}